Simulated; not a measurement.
{"formula": "SrTe", "space_group": "P6_3/mmc", "property": "relaxed structure and formation energy", "method": {"name": "r²SCAN+rVV10", "program": "dft"}, "notes": ["A learned potential took the relaxation's first steps, and DFT finished it. No distortion of lower symmetry was looked for, except any that an order of spins or orbitals brings, so the crystal may be unstable against one.", "The values with spin–orbit coupling rest on a further run, with no atom moved. All the others leave it out.", "The hull is built from a list of measured and predicted phases of these elements, in the same method. Most of those were relaxed by a learned potential and then loosely by DFT, which in a few left the potential's cell as it was.", "The formation energy is relative to fcc Sr (ferromagnetic in r²SCAN+rVV10, unlike the real metal; the moments lower that metal by about 8 meV per Sr atom) and trigonal Te.", "The gap in r²SCAN+rVV10 is typically 20 to 30% too narrow, by our tests.", "With spin–orbit coupling a gap in r²SCAN+rVV10 is usually too narrow, so it needn't be nearer the real one than the gap without."], "values": {"formation_energy_eV_per_atom": -1.975, "energy_above_hull_meV_per_atom": 66, "cohesive_energy_eV_per_atom": 4.2, "band_gap_eV": 2.23, "gap_is_direct": false, "least_direct_gap_eV": 2.46, "density_g_per_cm3": 4.77, "volume_Å3_per_atom": 37.49, "magnetic_order": "none", "formation_energy_with_spin_orbit_eV_per_atom": -1.966, "band_gap_with_spin_orbit_eV": 1.95, "least_direct_gap_with_spin_orbit_eV": 2.19, "dimensions_of_bonding": 3, "is_polar": false, "nearest_neighbours_Å": {"Sr–Te": 3.35}, "neighbours": {"Sr": "6 Te at 3.35 Å [SrTe₆ octahedron]", "Te": "6 Sr at 3.35 Å"}, "lowest_mixture_of_other_formulas": [{"formula": "Sr6Te5", "space_group": "C2/m", "share_of_atoms": 0.786, "formation_energy_eV_per_atom": -1.8, "structure_is_from": "Alexandria"}, {"formula": "SrTe2", "space_group": "I4/mcm", "share_of_atoms": 0.214, "formation_energy_eV_per_atom": -1.347, "structure_is_by_analogy": true}], "energy_above_that_mixture_meV_per_atom": -272}, "measured": ["Measured on SrTe (Fm-3m): cohesive energy 660 kJ/mol (heats of formation).", "Measured on SrTe (Fm-3m): cohesive energy 660 kJ/mol, or 3.42 eV per atom (heats of formation).", "Measured on SrTe (rock-salt, Fm-3m): density 4.83 g/cm³.", "Measured on SrTe (Fm-3m): smallest direct gap 3.6 eV (optical spectroscopy)."], "structure": {"cell": {"a": 4.632, "c": 8.071}, "sites": [["Sr", "2a", 0, 0, 0], ["Te", "2c", "1/3", "2/3", 0.25]], "relaxed_in": "r²SCAN+rVV10", "before_relaxation": {"source": "a calculated one from the Alexandria database", "space_group": "P6_3/mmc", "cell": {"a": 4.672, "c": 8.13}, "sites": [["Sr", "2a", 0, 0, 0], ["Te", "2c", "1/3", "2/3", 0.25]]}}, "notes_on_the_results": {"notes": ["Through its 6 Te, Sr shares faces with 2 Sr, edges with 6 Sr, and corners with 12 Sr (Sr–Te–Sr 133°).", "The crystal lies 66 meV per atom above another structure of this formula, one from the Materials Project in space group Fm-3m. That structure has a formation energy of −2.040 eV per atom and 37.0 Å³ per atom, and is listed with 2 atoms in its primitive cell. On its own mesh of k-points, that structure's gap is 2.1 eV in r²SCAN+rVV10. The Materials Project or the COD lists a sample in that space group.", "No moments survive from a start with parallel spins.", "The band gap is indirect, from Γ to M. The least direct gap lies at Γ."], "on_the_method": {"known_error": "On compounds with a large volume per atom in our tests, it missed measured formation enthalpies by 0.06 eV per atom and volumes by 1.7% on average. Its competing phases and elements may have used any of our builds. Put on one zero, their energies agreed within 0.13 meV per atom in nine of ten, but about one magnetic run in fifty ended in another state."}}, "run_times": {"relaxation_and_ground_state": ["The learned potential PET-MAD, first guess at the structure, which DFT may not use (4 atoms): 10 s on 4 vCPUs (AMD EPYC).", "r²SCAN+rVV10 single point, 2 runs (4 atoms, 75 k-points): 4 s and 9 s (spin-polarised) on 4 vCPUs (Intel Xeon).", "r²SCAN+rVV10 relaxation, 2 runs (4 atoms): 7 s (75 k-points, 5 steps) and 10 s (320 k-points, 3 steps) on 4 vCPUs (Intel Xeon).", "r²SCAN+rVV10 single point with band energies, 2 runs (4 atoms, 75 k-points): 6 s (bands at 56 k-points) and 7 s (bands at 18 k-points) on 4 vCPUs (Intel Xeon).", "r²SCAN+rVV10+SOC single point with band energies (4 atoms, 75 k-points, bands at 9 k-points): 7 s on 4 vCPUs (Intel Xeon).", "r²SCAN+rVV10+SOC single point with band energies (4 atoms, 75 k-points, with a search for the band edges over many further k-points): 5 s on 16 vCPUs (Intel Xeon).", "Together these used 5.3 vCPU-minutes."]}}